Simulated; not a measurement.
{"formula": "La2Pt3AuGa4", "space_group": "P-4m2", "property": "plasma frequency and Fermi velocity", "method": {"name": "r²SCAN", "program": "The DFT code and BoltzTraP2 26.3.1", "known_error": "In our tests on 28 metals, its plasma frequencies missed the measured ones by 13% in the median and were mostly too high, most of all in the magnets Fe and FeSn, at 1.7 and 2.6 times the measured."}, "notes": ["BoltzTraP2 interpolated the bands from 660 irreducible k-points. The sums over the Fermi surface are at 300 K, without spin–orbit coupling. The plasma frequency is Drude's, unscreened. All electrons are taken to have one mean free path λ, which isn't calculated. Correlations that make electrons heavier are left out."], "structure": {"cell": {"a": 4.407, "c": 10.239}, "sites": [["La", "2g", 0, 0.5, 0.2555], ["Pt", "1a", 0, 0, 0], ["Pt", "2g", 0, 0.5, 0.6273], ["Au", "1b", 0.5, 0.5, 0], ["Ga", "1c", 0.5, 0.5, 0.5], ["Ga", "1d", 0, 0, 0.5], ["Ga", "2g", 0, 0.5, 0.8692]], "relaxed_in": "r²SCAN", "starting_structure": "a calculated one from the Alexandria database"}, "values": {"plasma_frequency_eV": 4.49, "rms_fermi_velocity_1e5_m_per_s": 5.04, "resistivity_times_mean_free_path_1e-16_ohm_m2": 12.9, "lowest_plasma_frequency_eV": 2.94, "highest_plasma_frequency_eV": 5.09, "resistivity_times_mean_free_path_along_best_axis_1e-16_ohm_m2": 10.1, "resistivity_times_mean_free_path_along_worst_axis_1e-16_ohm_m2": 28.3}, "ground_state": {"method": "r²SCAN", "program": "dft", "energy_above_hull_meV_per_atom": 9, "magnetic_order": "none"}, "notes_on_the_results": {"notes": ["The plasma frequency is 5.09 eV in the ab plane and 2.94 along c, with a root mean square of 4.49. On their own k-mesh, these sums have 0.60 states per eV and atom at the Fermi level.", "The resistivity times λ is 10.1 × 10⁻¹⁶ Ω m² in the ab plane and 28.3 along c, with a harmonic mean of 12.9."]}, "run_times": {"this_property": ["r²SCAN single point with band energies (10 atoms, 256 k-points, bands at 50 k-points): 29 s on 4 vCPUs (AMD EPYC).", "r²SCAN single point with band energies, 6 runs (10 atoms, 256 k-points): from 16 s (bands at 115 k-points) to 42 s (bands at 320 k-points) on 16 vCPUs (AMD EPYC), summing to 3.1 min.", "BoltzTraP2, band interpolation and Boltzmann transport, 4 runs (10 atoms, 8 bands): from 6 s (50 irreducible k-points) to 7 s (115 irreducible k-points) on 4 vCPUs, summing to 25 s.", "Together these used 54 vCPU-minutes."]}}